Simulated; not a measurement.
{"formula": "C11H10N2", "space_group": "P-1", "property": "spin–orbit splittings at the band edges", "method": {"name": "r²SCAN with spin–orbit coupling", "program": "dft", "known_error": "In our tests on 11 semiconductors with no atom heavier than tellurium, r²SCAN's split-off energies were typically 5% under the measured ones (in Carrier and Wei, arXiv:cond-mat/0403409), while its gaps are usually too narrow, and its spin splittings have had only one test against measurement (Sakano et al., arXiv:1205.3005)."}, "notes": ["The bands, and so the gap, were made self-consistent with spin–orbit coupling, with no atom moved.", "The crystal has an inversion, which with time reversal keeps every level twofold, so no band's spins are split.", "Coordinates of k are in the reciprocal axes of the conventional cell.", "The remaining notes are on the crystal's structure and ground state.", "In a crystal of molecules, the gap in r²SCAN+rVV10 was typically 35 to 45% narrower than by G₀W₀ in our tests."], "structure": {"cell": {"a": 7.427, "b": 7.751, "c": 8.715, "alpha": 98.84, "beta": 98.48, "gamma": 117.64}, "sites": [["C", "2i", 0.0055, 0.0802, 0.2771], ["C", "2i", 0.0298, 0.3736, 0.6518], ["C", "2i", 0.0376, 0.0929, 0.7405], ["C", "2i", 0.1889, 0.4345, 0.9076], ["C", "2i", 0.1903, 0.605, 0.872], ["C", "2i", 0.2771, 0.4328, 0.0582], ["C", "2i", 0.2803, 0.7817, 0.9933], ["C", "2i", 0.3675, 0.6099, 0.1791], ["C", "2i", 0.3674, 0.784, 0.1466], ["C", "2i", 0.4611, 0.6144, 0.3455], ["C", "2i", 0.4608, 0.9723, 0.279], ["H", "2i", 0.0264, 0.2288, 0.2924], ["H", "2i", 0.0542, 0.711, 0.4706], ["H", "2i", 0.2761, 0.2989, 0.0816], ["H", "2i", 0.2812, 0.9152, 0.9692], ["H", "2i", 0.3719, -0.0299, 0.6715], ["H", "2i", 0.3646, 0.6223, 0.4273], ["H", "2i", 0.3823, 0.2543, 0.6036], ["H", "2i", 0.3851, 0.9452, 0.3781], ["H", "2i", 0.4444, 0.0903, 0.2361], ["H", "2i", 0.4725, 0.4792, 0.3462], ["N", "2i", 0.0836, 0.2849, 0.7636], ["N", "2i", 0.0909, 0.5621, 0.7116]], "relaxed_in": "r²SCAN+rVV10", "starting_structure": "a measured one from the Crystallography Open Database"}, "values": {"r²SCAN_gap_without_the_coupling_eV": 3.62, "r²SCAN_gap_with_the_coupling_eV": 3.62, "valence_top_at": "near k = (−0.25, 0.1, 0.54)", "conduction_bottom_at": "near k = (−0.29, 0.17, 0.46)", "valence_spin_splitting_meV": 0, "valence_spin_splitting_coefficient_α_eV_Å": 0, "conduction_spin_splitting_meV": 0, "conduction_spin_splitting_coefficient_α_eV_Å": 0}, "ground_state": {"method": "r²SCAN+rVV10", "program": "dft", "energy_above_hull_meV_per_atom": 260, "magnetic_order": "none"}, "notes_on_the_results": {"notes": ["Without the coupling, neither edge is a threefold level that lies clear of the other bands, so no split-off energy is given.", "The remaining notes are on the crystal's structure and ground state.", "Its volume ends 6% smaller than in the measured structure from which it began. The calculation leaves out thermal and zero-point expansion."]}, "run_times": {"this_property": ["r²SCAN single point, 2 runs (46 atoms): 6 s (3×3×3 k-mesh) and 12 s (100 k-points) on 16 vCPUs (AMD EPYC).", "r²SCAN single point with band energies, 3 runs (46 atoms, 3×3×3 k-mesh): from 10 s (bands at 27 k-points) to 12 s (bands at 76 k-points) on 16 vCPUs (AMD EPYC), summing to 32 s.", "r²SCAN+SOC single point with band energies (46 atoms, 3×3×3 k-mesh, with a search for the band edges over many further k-points): 24 s on 16 vCPUs (AMD EPYC).", "Together these used 20 vCPU-minutes."]}}